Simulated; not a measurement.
{"guest": "C", "face": "MnP-type RhSi(011)", "about": "C in place of Rh, from the face inwards. That bears on whether it gathers at the face of a growing film of RhSi, or is buried in it. The face was cut from the crystal with a = 5.57, b = 3.11, c = 6.39 Å, with Si outermost.", "method": "Plane-wave PAW DFT in VASP 6.6.1, with its usual datasets at 450 eV. rev-vdW-DF2 made the structures, from the proposals of the learned potential PET-MAD. RPBE, BEEF-vdW and r²SCAN+rVV10 are single points on those, with all lengths scaled to each one's own lattice. The face is an ideal one, in a small cell with no other defect, and energies are electronic unless they say otherwise. The slab is Rh32Si32, 9.8 Å thick with its lowest 20 atoms held, in a cell of 0.79 nm² by 23.6 Å. Its k-mesh is 3×3 for structures and 4×4 shifted for energies, which are extrapolated from a Gaussian smearing of 0.2 eV, and have a dipole correction. The slab's runs have no spin, and each state was tested for a magnet from one start in rev-vdW-DF2. Against rev-vdW-DF2's, lengths are +0.8% in RPBE, +0.5% in BEEF-vdW, -0.5% in r²SCAN+rVV10. The guest is counted from CH4 less 2 H2, in the gas, and the atom that it replaces from solid Rh, which needn't be in equilibrium with this compound.", "search": "One Rh atom was replaced in each of 3 of its planes. At each site, PET-MAD relaxed 32 starts up to 1.5 Å off the site, and DFT the lowest one or two that stayed within 2.4 Å of it and left the other atoms on theirs. Any structure in which whole planes of the film had slid was set aside, even if lower, since these values are for the unfaulted film. The guest may be lower between the atoms, on top of the face, or where a neighbour has filled the site, none of which is sought here, and nor is any barrier.", "known_errors": ["Our check against measurements, mostly quoted ones, had only lone atoms in pure metals, with no halogen and only two on a lattice site. It added the interstitials' zero-point energies. For the deepest H's energy against the enthalpy of solution in the bulk, in 14 cases (H), rev-vdW-DF2 was off by a mean 0.11 eV (24% of their mean size), and by 21% in the changes between them, which met our mark. The first figure is 42% in RPBE, 52% in BEEF-vdW and 23% in r²SCAN+rVV10. For the face's state against the deepest, beside the enthalpy of segregation, in 15 cases (C, S, Si and H), rev-vdW-DF2 was off by a mean 0.29 eV (23% of their mean size), and by 56% in the changes between them, which missed our mark. The first figure is 25% in RPBE, 25% in BEEF-vdW and 30% in r²SCAN+rVV10. Those on a lattice site were off by 0.70 eV (50%) and 0.75 eV (79%), against measurements that we had marked beforehand as weak.", "In random samples, the differences between a case's states and tops moved by a mean 0.01 eV (1% of their mean size) and at most 0.10 eV, in 174 cases, with two more k-points each way in rev-vdW-DF2. Lone atoms' formation energies then moved by a mean 0.01 eV (1% of their mean size) and at most 0.14 eV, in 171 cases. The Bader charges' grid wasn't tested.", "Our DFT code, a second code with its own datasets, differed on the energies between states and tops by a mean 0.02 eV (1% of their mean size) and at most 0.14 eV, in 122 cases, and in r²SCAN+rVV10 by a mean 0.02 eV (1% of their mean size) and at most 0.15 eV, in 122 cases. It didn't repeat the formation energies.", "On lattice sites, a larger slab moved those differences in rev-vdW-DF2 by a mean 0.11 eV (13% of their mean size) and at most 0.53 eV, in 18 cases, and the formation energies by a mean 0.09 eV (5% of their mean size) and at most 0.59 eV, in 20 cases.", "Between the atoms, a larger slab moved those differences in rev-vdW-DF2 by a mean 0.08 eV (4% of their mean size) and at most 0.37 eV, in 9 cases, and the formation energies by a mean 0.05 eV (4% of their mean size) and at most 0.20 eV, in 9 cases.", "With three times the starts, on the same potential, 1 of 119 states and 1 of 15 tops were new or over 0.05 eV lower."], "sites": [{"site_under_the_outermost_atoms_Å": 0.5, "the_guest_lies": "beside or over the vacancy, rather than in it", "formation_energy_eV": {"rev-vdW-DF2": 4.63, "RPBE": 5.1, "BEEF-vdW": 4.8, "r²SCAN+rVV10": 5.09, "range": "0.47 eV, 10% of their mean size", "signs": "agree"}, "energy_over_that_at_3.3_Å_eV": {"rev-vdW-DF2": -0.11, "RPBE": -0.08, "BEEF-vdW": -0.13, "r²SCAN+rVV10": -0.13, "range": "0.05 eV, 44% of their mean size", "signs": "agree"}, "in_rev-vdW-DF2": {"move_off_the_site_Å": 0.92, "height_over_the_clean_face's_outermost_atoms_Å": -0.75, "nearest_neighbours_Å": {"Si": [1.9, 1.9, 1.93, 2.25], "Rh": [2.27]}, "bader_charge_e": -2.15, "largest_move_of_a_film_atom_Å": 0.74, "it_and_its_neighbours_Å": "C 0.00 0.00 -0.75; Si 1.65 -0.49 -1.55; Si -1.00 1.54 -1.24; Si 0.00 -1.81 -0.09; Si -1.02 -1.06 -2.46; Rh 1.35 1.82 -0.78"}}, {"site_under_the_outermost_atoms_Å": 0.8, "the_guest_lies": "beside or over the vacancy, rather than in it", "formation_energy_eV": {"rev-vdW-DF2": 4.82, "RPBE": 5.22, "BEEF-vdW": 4.98, "r²SCAN+rVV10": 5.26, "range": "0.44 eV, 9% of their mean size", "signs": "agree"}, "energy_over_that_at_3.3_Å_eV": {"rev-vdW-DF2": 0.08, "RPBE": 0.04, "BEEF-vdW": 0.04, "r²SCAN+rVV10": 0.04, "range": "0.04 eV, of values near zero", "signs": "agree"}, "in_rev-vdW-DF2": {"move_off_the_site_Å": 1.68, "height_over_the_clean_face's_outermost_atoms_Å": 0.01, "nearest_neighbours_Å": {"Si": [1.83, 1.87], "Rh": [1.98]}, "bader_charge_e": -1.57, "largest_move_of_a_film_atom_Å": 0.29, "it_and_its_neighbours_Å": "C 0.00 0.00 0.01; Si -1.58 -0.92 0.13; Si -0.58 0.74 -1.61; Rh 1.69 0.98 -0.28"}}, {"site_under_the_outermost_atoms_Å": 3.3, "the_guest_lies": "beside or over the vacancy, rather than in it", "formation_energy_eV": {"rev-vdW-DF2": 4.74, "RPBE": 5.18, "BEEF-vdW": 4.93, "r²SCAN+rVV10": 5.23, "range": "0.49 eV, 10% of their mean size", "signs": "agree"}, "in_rev-vdW-DF2": {"move_off_the_site_Å": 1.02, "height_over_the_clean_face's_outermost_atoms_Å": -3.53, "nearest_neighbours_Å": {"Si": [1.86, 1.91, 1.92, 2.06], "Rh": [2.22]}, "bader_charge_e": -2.36, "largest_move_of_a_film_atom_Å": 1.17, "it_and_its_neighbours_Å": "C 0.00 0.00 -3.53; Si -1.22 1.15 -2.73; Si 0.20 0.38 -5.39; Si 1.44 -0.59 -2.42; Si -0.04 -1.96 -4.17; Rh 1.21 1.86 -3.46"}}], "doubts": ["Some of these results are doubtful; see the notes after them."], "notes_on_the_results": {"doubts": ["The state at 3.3 Å has a whole plane of the film shifted sideways by 0.4 Å, so its energy may depend on the slab's size."]}, "run_times": ["rev-vdW-DF2 single points on a crystal at several volumes in VASP, 2 runs (1 to 8 atoms): 361 to 872 s each on 16 vCPUs (AMD EPYC).", "RPBE single points on a crystal at several volumes in VASP, 2 runs (1 to 8 atoms): 28 to 295 s each on 16 vCPUs (AMD EPYC, Intel Xeon).", "BEEF-vdW single points on a crystal at several volumes in VASP, 2 runs (1 to 8 atoms): 242 to 846 s each on 16 vCPUs (AMD EPYC, Intel Xeon).", "r²SCAN+rVV10 single points on a crystal at several volumes in VASP, 2 runs (1 to 8 atoms): 82 to 819 s each on 16 vCPUs (AMD EPYC).", "a search with the learned potential PET-MAD, 4 runs (64 atoms): 43 to 55 s each on 16 vCPUs (AMD EPYC, Intel Xeon).", "rev-vdW-DF2 relaxation of a slab in VASP, with the learned potential PET-MAD choosing the steps, 7 runs (64 atoms): 907 to 1,909 s each on 16 vCPUs (AMD EPYC, Intel Xeon).", "rev-vdW-DF2 single point on a slab in VASP, with Bader's charges by critic2, 5 runs (64 atoms): 551 to 755 s each on 16 vCPUs (AMD EPYC, Intel Xeon).", "RPBE, BEEF-vdW and r²SCAN+rVV10 single points on a slab in VASP, 4 runs (64 atoms): 2,163 to 3,188 s each on 16 vCPUs (AMD EPYC, Intel Xeon).", "rev-vdW-DF2 test for spin in VASP, 4 runs (64 atoms): 1,634 to 2,919 s each on 16 vCPUs (AMD EPYC).", "rev-vdW-DF2 relaxation of a molecule, and its single points in four functionals, in VASP, 2 runs (2 to 5 atoms): 132 to 153 s each on 16 vCPUs (AMD EPYC)."]}